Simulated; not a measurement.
{"material": "amorphous SiO₂/largely crystalline HfO₂ with an oxide layer of 75% Eu and 25% Ga", "family": "dipole layers between amorphous silica and largely crystalline hafnia", "design": {"dopant": "Ga", "codopant": "Eu", "share": 75}, "added_cations_1e14_per_cm2": {"Eu": 5.44, "Ga": 1.81}, "method": "Learned potentials made this structure. NEP89 quenched the two films, and PET-MAD relaxed them, and then, with every mass set to 25 u, melted the middle of the stack at 5000 K, held it at 3200 K for 4.5 ps, cooled it to 1400 K in 9 ps and then to 100 K, and relaxed it. r²SCAN in VASP at 420 eV (PAW, Γ point, dipole correction) then relaxed it for up to 12 steps, towards 0.12 eV/Å. Atoms tagged 0 stayed where the potentials put them, and those tagged 2 moved as one body. A threshold shift is the vacuum step of a blank, which is the same stack with a layer of HfO₂, less this stack's. The learned potential is poor for open 4f shells, so it melted Y in place of Eu, and only the DFT relaxation tells the two apart. There Eu is trivalent, with its 4f electrons held in the core, so their levels are left out of the gap. Our DFT code has no PAW file of Eu, Gd or Yb with 4f in the core, so VASP calculated these cells. The undoped ones are our DFT code's.", "check_against_measurements": "This method missed its check: for six elements, differences between mean shifts were 0.32 V off, where 0.25 was allowed and predicting no change gives 0.44. That supports a large change's direction, and not its size. The other quantities are unchecked. No measured shift was compared for Eu. No measured shift was compared for Ga.", "limits": "There is no silicon channel, gate metal or fixed charge, and the layer was put at the interface by hand. The potentials have no explicit long-range electrostatics. PET-MAD's energies favour large dipoles more than r²SCAN's do, so it probably exaggerates differences between layers. The slab's free faces can set its gap. The melt's height is fixed by an assumed volume for each oxide, which the added thickness mostly repeats.", "note": "This is one small glass. Its step scatters from glass to glass by 0.6 to 1.2 V, depending on the layer, so only the mean of many is a prediction. A state's shares are of its weight inside VASP's PAW spheres, and another division would give other shares.", "zero_of_the_shifts": "The blank only adds HfO₂ to HfO₂, which should shift nothing, yet its vacuum step lies 0.26 ± 0.05 V from that of the stack with no layer, for an unknown cause. So the zero of these shifts is unsure by about that much, and those from the blank were mostly more negative than the measured ones.", "threshold_shift_of_all_cells_V": {"mean": -0.338, "standard_error": 0.074, "cells": 128, "mean_from_the_stack_with_no_layer": -0.073}, "r2SCAN": {"vacuum_step_hafnia_less_silica_eV": -0.882, "slab_gap_eV": 3.837, "highest_filled_state_shares": {"O": 0.92, "Si": 0.0, "Hf": 0.03, "Eu": 0.05, "Ga": 0.0}, "lowest_empty_state_shares": {"O": 0.17, "Si": 0.0, "Hf": 0.8, "Eu": 0.01, "Ga": 0.01}, "threshold_shift_V": -0.541, "largest_force_left_eV_per_angstrom": 0.093, "dopants": {"Eu": {"effective_coordination_number": 5.72, "oxygen_bond_angstrom": 2.324, "share_of_its_oxygens_on_Si": 0.46, "share_of_its_oxygens_on_Hf": 0.71}, "Ga": {"effective_coordination_number": 3.85, "oxygen_bond_angstrom": 1.867, "share_of_its_oxygens_on_Si": 0.5, "share_of_its_oxygens_on_Hf": 0.75}}, "Si_O_Si_bridges": 39, "oxygens_on_one_Si": 18, "O_O_bonds": 0}, "structure_from_the_learned_potentials": {"cell_angstrom": [10.5, 10.5, 29.0], "elements": "O O Si O O O O O O Si Si O Si Si Si O O O Si O O O Si O O O Si Si O O Si O O O Si O Si O O Si O O O O O Si O Si O Si Si O O Si Si Si O O O O O Si O O O O Si Si O O O O Hf Hf O Hf O O Hf O Hf O O Hf Hf O Hf O Hf O O O O O O Hf O O O O O Hf O Hf O O Hf Hf O O Hf O O O O O O O O O Hf O O O O Hf O O Hf Hf Hf O O Hf O Hf Hf O O O O O Hf O O Eu Eu O O Ga O O O O Eu O O Eu Eu O Ga O O Eu", "tags": "10000100011111010100010000011110100100011101110110011100100100010010101011121212111122212122221111112211112121212221212212112212111122222222112211111111111111111111", "positions_angstrom": [[5.377, 4.458, 10.202], [2.27, 1.735, 8.422], [4.449, 5.534, 6.224], [8.019, 7.15, 5.232], [8.524, 3.012, 6.456], [9.133, 5.165, 10.976], [5.318, 6.712, 5.483], [0.569, 9.319, 8.672], [6.514, 10.289, 7.722], [3.098, 0.826, 9.499], [7.612, 0.568, 14.539], [5.866, 9.111, 9.855], [9.216, 5.842, 16.578], [5.649, 6.592, 15.085], [6.81, 8.898, 8.539], [6.994, 0.81, 10.893], [5.598, 1.404, 5.859], [8.342, 8.99, 9.141], [6.651, 0.181, 6.124], [6.735, 7.722, 7.429], [9.37, 0.597, 7.875], [6.668, 6.858, 13.86], [8.494, 4.187, 7.569], [1.124, 5.967, 8.347], [9.398, 8.479, 6.922], [2.342, 7.92, 7.2], [1.857, 1.486, 6.834], [9.608, 3.776, 10.24], [4.673, 1.083, 9.726], [0.866, 6.498, 11.003], [7.634, 1.899, 11.933], [7.057, 4.287, 8.269], [3.654, 3.434, 11.924], [2.818, 5.676, 6.13], [5.484, 4.293, 8.614], [0.424, 5.011, 13.089], [4.62, 2.615, 6.357], [8.17, 0.663, 5.687], [8.886, 5.684, 7.152], [3.138, 0.126, 12.35], [8.302, 1.01, 13.143], [2.984, 5.195, 10.006], [1.88, 10.378, 6.602], [2.453, 9.256, 12.722], [8.932, 2.576, 11.1], [10.131, 5.985, 12.037], [4.791, 5.529, 7.819], [1.427, 5.443, 9.867], [4.715, 10.349, 11.959], [1.972, 9.331, 7.835], [1.638, 6.504, 6.881], [0.183, 5.981, 17.275], [9.544, 4.562, 15.599], [4.097, 4.801, 11.155], [9.27, 1.555, 6.552], [6.573, 7.714, 5.81], [8.018, 1.588, 15.757], [0.367, 1.914, 6.275], [4.869, 4.063, 5.624], [6.53, 2.838, 12.607], [4.868, 2.918, 7.958], [9.285, 6.987, 6.27], [3.149, 9.836, 8.827], [4.306, 7.559, 14.977], [9.59, 3.572, 8.597], [6.321, 9.27, 5.337], [5.596, 0.064, 10.597], [9.541, 9.507, 8.178], [2.417, 0.868, 11.01], [3.066, 2.214, 6.037], [0.77, 3.949, 10.392], [0.346, 6.641, 5.879], [9.845, 2.518, 16.175], [5.404, 4.091, 19.637], [2.703, 4.118, 14.325], [3.267, 0.662, 22.231], [5.106, 0.576, 18.021], [8.517, 9.754, 21.752], [6.468, 6.953, 18.353], [6.766, 7.349, 23.766], [1.994, 1.218, 15.762], [3.786, 2.301, 16.093], [6.905, 5.631, 20.032], [8.554, 9.442, 19.714], [10.266, 5.91, 22.242], [3.263, 4.536, 23.716], [8.52, 3.245, 23.339], [4.913, 5.658, 18.437], [5.018, 8.497, 23.337], [4.804, 8.445, 18.062], [1.518, 7.026, 21.95], [5.015, 1.781, 21.946], [5.017, 7.028, 21.948], [3.265, 9.786, 23.699], [0.635, 8.824, 17.577], [8.557, 4.381, 19.507], [5.994, 0.51, 14.616], [1.541, 6.914, 14.996], [8.225, 10.28, 17.837], [10.124, 5.56, 20.071], [10.265, 7.348, 23.765], [3.267, 5.909, 22.242], [2.157, 7.89, 19.178], [1.362, 9.898, 19.503], [6.833, 0.367, 20.066], [0.558, 2.217, 14.423], [6.766, 5.912, 22.24], [5.188, 9.716, 19.609], [10.271, 2.096, 23.759], [10.485, 0.492, 16.209], [8.517, 8.5, 23.337], [3.659, 3.237, 18.969], [8.522, 4.504, 21.76], [1.521, 1.78, 21.94], [1.512, 9.752, 21.752], [10.187, 0.433, 20.012], [6.769, 9.792, 23.709], [5.263, 5.001, 15.327], [5.022, 9.753, 21.753], [10.272, 4.538, 23.717], [9.423, 9.274, 16.637], [3.267, 2.092, 23.766], [5.897, 3.42, 17.72], [9.064, 2.987, 18.084], [5.012, 4.502, 21.76], [5.016, 3.245, 23.341], [7.075, 3.049, 19.96], [6.767, 4.539, 23.711], [0.294, 7.116, 18.992], [4.172, 4.14, 16.885], [1.298, 4.946, 15.434], [3.324, 0.247, 20.068], [8.515, 7.029, 21.948], [10.269, 0.661, 22.233], [6.767, 2.098, 23.762], [1.517, 8.496, 23.337], [6.767, 0.663, 22.234], [3.269, 7.346, 23.768], [10.266, 9.79, 23.708], [8.518, 1.78, 21.946], [6.716, 8.348, 19.808], [2.98, 9.871, 15.861], [1.52, 3.244, 23.338], [1.517, 4.5, 21.757], [4.18, 6.006, 12.19], [2.787, 7.248, 13.254], [7.173, 1.72, 18.132], [10.299, 8.508, 20.262], [9.407, 7.242, 12.717], [3.501, 1.49, 18.516], [8.212, 9.498, 14.824], [6.379, 7.322, 16.368], [8.069, 5.52, 17.711], [1.981, 0.719, 17.936], [4.727, 2.874, 13.819], [9.054, 7.237, 15.712], [2.726, 5.496, 16.829], [5.058, 9.632, 16.049], [2.577, 7.753, 16.81], [3.007, 1.267, 13.551], [8.269, 7.645, 14.056], [8.828, 7.901, 18.29], [1.225, 3.086, 16.651], [1.545, 3.061, 12.689]]}, "structure_after_r2SCAN": {"cell_angstrom": [10.5, 10.5, 29.0], "elements": "O O Si O O O O O O Si Si O Si Si Si O O O Si O O O Si O O O Si Si O O Si O O O Si O Si O O Si O O O O O Si O Si O Si Si O O Si Si Si O O O O O Si O O O O Si Si O O O O Hf Hf O Hf O O Hf O Hf O O Hf Hf O Hf O Hf O O O O O O Hf O O O O O Hf O Hf O O Hf Hf O O Hf O O O O O O O O O Hf O O O O Hf O O Hf Hf Hf O O Hf O Hf Hf O O O O O Hf O O Eu Eu O O Ga O O O O Eu O O Eu Eu O Ga O O Eu", "tags": "10000100011111010100010000011110100100011101110110011100100100010010101011121212111122212122221111112211112121212221212212112212111122222222112211111111111111111111", "positions_angstrom": [[5.476, 4.42, 10.194], [2.27, 1.735, 8.422], [4.449, 5.534, 6.224], [8.019, 7.15, 5.232], [8.524, 3.012, 6.456], [9.234, 5.066, 10.974], [5.318, 6.712, 5.483], [0.569, 9.319, 8.672], [6.514, 10.289, 7.722], [3.119, 0.827, 9.479], [7.76, 0.349, 14.344], [5.851, 9.079, 9.835], [9.356, 5.559, 16.373], [5.771, 6.282, 14.832], [6.81, 8.898, 8.539], [7.062, 0.782, 10.742], [5.598, 1.404, 5.859], [8.342, 8.992, 9.137], [6.651, 0.181, 6.124], [6.735, 7.722, 7.429], [9.37, 0.597, 7.875], [6.804, 6.56, 13.612], [8.494, 4.187, 7.569], [1.124, 5.967, 8.347], [9.398, 8.479, 6.922], [2.342, 7.92, 7.2], [1.857, 1.486, 6.834], [9.701, 3.701, 10.215], [4.695, 1.078, 9.681], [1.004, 6.404, 10.975], [7.813, 1.756, 11.822], [7.057, 4.287, 8.269], [3.803, 3.229, 11.812], [2.818, 5.676, 6.13], [5.484, 4.293, 8.614], [0.59, 4.896, 13.01], [4.62, 2.615, 6.357], [8.17, 0.663, 5.687], [8.886, 5.684, 7.152], [3.189, 0.004, 12.266], [8.456, 0.739, 12.937], [3.07, 5.068, 9.97], [1.88, 10.378, 6.602], [2.496, 9.121, 12.507], [9.126, 2.435, 11.035], [10.266, 5.873, 11.996], [4.791, 5.529, 7.819], [1.522, 5.362, 9.814], [4.785, 10.35, 11.905], [1.972, 9.331, 7.835], [1.638, 6.504, 6.881], [0.317, 5.675, 17.085], [9.699, 4.276, 15.401], [4.18, 4.649, 11.133], [9.27, 1.555, 6.552], [6.573, 7.714, 5.81], [8.202, 1.346, 15.555], [0.367, 1.914, 6.275], [4.869, 4.063, 5.624], [6.794, 2.739, 12.539], [4.868, 2.918, 7.958], [9.285, 6.987, 6.27], [3.149, 9.836, 8.827], [4.452, 7.279, 14.751], [9.59, 3.572, 8.597], [6.321, 9.27, 5.337], [5.639, 0.061, 10.53], [9.541, 9.507, 8.178], [2.443, 0.834, 10.986], [3.066, 2.214, 6.037], [0.858, 3.877, 10.289], [0.346, 6.641, 5.879], [10.018, 2.253, 15.972], [5.619, 3.792, 19.398], [2.826, 3.843, 14.248], [3.498, 0.327, 21.962], [5.322, 0.247, 17.77], [8.748, 9.418, 21.483], [6.645, 6.639, 18.118], [6.996, 7.013, 23.496], [2.134, 0.927, 15.572], [3.924, 1.99, 16.043], [7.102, 5.332, 19.787], [8.761, 9.103, 19.469], [10.497, 5.574, 21.973], [3.494, 4.2, 23.447], [8.751, 2.91, 23.07], [5.08, 5.366, 18.227], [5.249, 8.161, 23.067], [5.01, 8.132, 17.839], [1.749, 6.69, 21.681], [5.246, 1.445, 21.676], [5.248, 6.692, 21.678], [3.496, 9.451, 23.43], [0.837, 8.553, 17.409], [8.766, 4.096, 19.285], [6.139, 0.402, 14.38], [1.659, 6.677, 14.919], [8.476, 9.962, 17.606], [10.33, 5.266, 19.839], [10.496, 7.012, 23.496], [3.498, 5.574, 21.973], [2.366, 7.597, 18.994], [1.576, 9.592, 19.278], [7.049, 0.042, 19.823], [0.64, 1.97, 14.242], [6.997, 5.577, 21.97], [5.4, 9.414, 19.363], [10.502, 1.76, 23.49], [10.67, 0.183, 15.955], [8.748, 8.164, 23.068], [3.88, 2.935, 18.76], [8.753, 4.169, 21.49], [1.752, 1.444, 21.671], [1.743, 9.416, 21.483], [10.404, 0.107, 19.765], [7.0, 9.456, 23.439], [5.381, 4.7, 15.114], [5.253, 9.417, 21.484], [10.502, 4.202, 23.447], [9.656, 8.964, 16.426], [3.498, 1.757, 23.496], [6.08, 3.168, 17.472], [9.287, 2.741, 17.871], [5.243, 4.166, 21.491], [5.247, 2.91, 23.071], [7.28, 2.768, 19.728], [6.998, 4.203, 23.441], [0.502, 6.819, 18.783], [4.311, 3.871, 16.725], [1.444, 4.705, 15.336], [3.552, -0.069, 19.808], [8.746, 6.693, 21.679], [10.5, 0.325, 21.963], [6.998, 1.763, 23.492], [1.748, 8.16, 23.068], [6.998, 0.327, 21.964], [3.5, 7.01, 23.499], [10.497, 9.454, 23.438], [8.749, 1.444, 21.676], [6.93, 8.041, 19.54], [3.187, 9.625, 15.591], [1.75, 2.909, 23.069], [1.748, 4.165, 21.488], [4.276, 5.809, 12.198], [2.746, 7.068, 13.08], [7.382, 1.426, 17.9], [10.5, 8.191, 20.044], [9.588, 7.165, 12.638], [3.718, 1.202, 18.184], [8.247, 9.261, 14.691], [6.536, 6.974, 16.123], [8.214, 5.227, 17.496], [2.172, 0.394, 17.701], [4.938, 2.623, 13.725], [9.216, 6.964, 15.511], [2.875, 5.214, 16.706], [5.3, 9.352, 15.777], [2.846, 7.506, 16.685], [3.079, 1.074, 13.502], [8.345, 7.436, 13.916], [9.06, 7.587, 18.056], [1.375, 2.797, 16.468], [1.641, 2.853, 12.536]]}, "run_times": ["melt and quench of 2 cells with the learned potential PET-MAD, 64 runs (164 atoms): 2,820 to 4,438 s each on 4 vCPUs (AMD EPYC, Intel Xeon).", "r²SCAN relaxation in VASP, 128 runs (164 atoms): 998 to 4,667 s each on 16 vCPUs (AMD EPYC, Intel Xeon).", "HSE06 single point in VASP, 4 runs (164 atoms): 1,735 to 1,908 s each on 16 vCPUs (AMD EPYC, Intel Xeon)."]}